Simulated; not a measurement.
{"formula": "Zr5SnGe2", "space_group": "I4/mcm", "property": "electric field gradients and quadrupole couplings", "method": {"name": "r²SCAN", "program": "dft", "known_error": "In our tests on 74 crystals, 83 quadrupole couplings of various elements lay typically 10% from the measured ones, and within 25% four times in five, though small ones can be far off."}, "notes": ["The gradients are for atoms at rest. Vzz is the tensor's principal value of largest size. A coupling is the size of eQVzz/h, for the isotope's tabulated quadrupole moment Q (Stone, IAEA, INDC(NDS)-0833, 2021). A site's number counts its element's sites in the structure's order.", "Spin–orbit coupling is left out, which can move the gradients at and beside Sn. In our tests it moved some heavy elements' by next to nothing, and Bi's in Bi₂Se₃ by over half."], "caution": "Some of these results are doubtful; see the notes after them.", "values": {"sites": {"Zr1": {"Vzz_1e21_V_per_m2": 9.27, "asymmetry": 0.0, "isotope": "91Zr", "quadrupole_coupling_size_MHz": 39.4, "highest_NQR_line_MHz": 11.8}, "Zr2": {"Vzz_1e21_V_per_m2": 1.29, "asymmetry": 0.55, "isotope": "91Zr", "quadrupole_coupling_size_MHz": 5.49, "highest_NQR_line_MHz": 1.56}, "Sn": {"Vzz_1e21_V_per_m2": 2.91, "asymmetry": 0.0}, "Ge": {"Vzz_1e21_V_per_m2": 8.15, "asymmetry": 0.57, "Vzz_axis": "at right angles to c (towards a neighbouring Ge)", "isotope": "73Ge", "quadrupole_coupling_size_MHz": 38.6, "highest_NQR_line_MHz": 6.26}}}, "structure": {"cell": {"a": 7.217, "c": 12.753}, "sites": [["Zr", "4c", 0, 0, 0], ["Zr", "16l", 0.1594, 0.6594, 0.1464], ["Sn", "4a", 0, 0, 0.25], ["Ge", "8h", 0.3621, 0.8621, 0]], "relaxed_in": "r²SCAN", "starting_structure": "a calculated one from the Alexandria database"}, "ground_state": {"method": "r²SCAN", "program": "dft", "energy_above_hull_meV_per_atom": 27, "magnetic_order": "none"}, "notes_on_the_results": {"notes": ["By Löwdin's projections, Ge's p orbital along the axis of Vzz holds 0.93 electrons, and the two across it 1.11 each on average. These counts move charge from anions to cations, so they compare only between sites with like neighbours, and to about 0.03 electron. In our tests an imbalance of under 0.2 electron followed the gradient poorly.", "At Zr1, Zr2 and Sn, a coarser mesh of k-points may change the gradient by up to a quarter, or by 0.04 × 10²¹ V/m² where it is small."]}, "run_times": {"this_property": ["r²SCAN single point with electric field gradients (16 atoms, 600 k-points): 13 s on 16 vCPUs (AMD EPYC).", "r²SCAN single point with electric field gradients (16 atoms, 256 k-points): 24 s on 4 vCPUs (AMD EPYC).", "r²SCAN single point (16 atoms, 256 k-points): 41 s on 4 vCPUs (AMD EPYC).", "Together these used 7.8 vCPU-minutes."]}}